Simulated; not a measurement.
{"formula": "CuZnRhF6", "space_group": "P4_2nm", "property": "electric field gradients and quadrupole couplings", "method": {"name": "r²SCAN", "program": "dft", "known_error": "In our tests on 74 crystals, 83 quadrupole couplings of various elements lay typically 10% from the measured ones, and within 25% four times in five, though small ones can be far off."}, "notes": ["The gradients are for atoms at rest. Vzz is the tensor's principal value of largest size. A coupling is the size of eQVzz/h, for the isotope's tabulated quadrupole moment Q (Stone, IAEA, INDC(NDS)-0833, 2021). A site's number counts its element's sites in the structure's order.", "The remaining notes are on the crystal's structure and ground state.", "r²SCAN puts Cu's and Ag's filled d levels too high, so such a compound's gap is typically 1 to 2 eV too narrow, and can close."], "caution": "Some of these results are doubtful; see the notes after them.", "values": {"sites": {"Cu": {"Vzz_1e21_V_per_m2": -1.81, "asymmetry": 0.99, "isotope": "63Cu", "quadrupole_coupling_size_MHz": 9.62, "highest_NQR_line_MHz": 5.54}, "Zn": {"Vzz_1e21_V_per_m2": 2.18, "asymmetry": 0.45, "isotope": "67Zn", "quadrupole_coupling_size_MHz": 6.43, "highest_NQR_line_MHz": 1.86}, "Rh": {"Vzz_1e21_V_per_m2": 3.71, "asymmetry": 0.38}, "F1": {"Vzz_1e21_V_per_m2": -12.0, "asymmetry": 0.98}, "F2": {"Vzz_1e21_V_per_m2": 11.9, "asymmetry": 0.88}, "F3": {"Vzz_1e21_V_per_m2": 13.4, "asymmetry": 0.74}}}, "structure": {"cell": {"a": 4.752, "c": 9.571}, "sites": [["Cu", "2a", 0, 0, 0], ["Zn", "2a", 0, 0, 0.3305], ["Rh", "2a", 0, 0, 0.665], ["F", "4c", 0.1915, 0.1915, 0.5018], ["F", "4c", 0.1997, 0.1997, 0.825], ["F", "4c", 0.1996, 0.1996, 0.1688]], "relaxed_in": "r²SCAN", "starting_structure": "a calculated one from the Alexandria database"}, "ground_state": {"method": "r²SCAN", "program": "dft", "energy_above_hull_meV_per_atom": 97, "magnetic_order": "none"}, "notes_on_the_results": {"notes": ["By Löwdin's projections, Cu's d orbitals hold 9.69 electrons, and dxy + dx²−y² − (dxz + dyz)/2 − dz² is −0.09, with z along the axis of Vzz. These counts move charge from anions to cations, so they compare only between sites with like neighbours, and to about 0.03 electron. A positive imbalance makes Vzz more positive, but uneven p orbitals, which aren't counted, often outweigh it.", "Where the asymmetry is near 1, Vzz's sign and axis say little."]}, "run_times": {"this_property": ["r²SCAN single point with electric field gradients (18 atoms, 192 k-points): 29 s on 4 vCPUs (AMD EPYC).", "r²SCAN single point (18 atoms, 192 k-points): 39 s on 4 vCPUs (AMD EPYC).", "Together these used 4.5 vCPU-minutes."]}}